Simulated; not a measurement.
{"material": "amorphous SiO₂/largely crystalline HfO₂ with an oxide layer of 50% In and 50% Na", "family": "dipole layers between amorphous silica and largely crystalline hafnia", "design": {"dopant": "Na", "codopant": "In", "share": 50}, "added_cations_1e14_per_cm2": {"In": 3.63, "Na": 3.63}, "method": "Learned potentials made this structure. NEP89 quenched the two films, and PET-MAD relaxed them, and then, with every mass set to 25 u, melted the middle of the stack at 5000 K, held it at 3200 K for 4.5 ps, cooled it to 1400 K in 9 ps and then to 100 K, and relaxed it. r²SCAN at 500 eV (PAW, Γ point, dipole correction) then relaxed it for up to 12 steps, towards 0.12 eV/Å. Atoms tagged 0 stayed where the potentials put them, and those tagged 2 moved as one body. The undoped stacks' and crystalline oxides' values were calculated beforehand in the DFT code, with the same PAW files. A threshold shift is the vacuum step of a blank, which is the same stack with a layer of HfO₂, less this stack's.", "check_against_measurements": "This method missed its check: for six elements, differences between mean shifts were 0.32 V off, where 0.25 was allowed and predicting no change gives 0.44. That supports a large change's direction, and not its size. The other quantities are unchecked. No measured shift was compared for In. No measured shift was compared for Na.", "limits": "There is no silicon channel, gate metal or fixed charge, and the layer was put at the interface by hand. The potentials have no explicit long-range electrostatics. PET-MAD's energies favour large dipoles more than r²SCAN's do, so it probably exaggerates differences between layers. The slab's free faces can set its gap. The melt's height is fixed by an assumed volume for each oxide, which the added thickness mostly repeats.", "note": "This is one small glass. Its step scatters from glass to glass by 0.6 to 1.2 V, depending on the layer, so only the mean of many is a prediction. A state's shares are as the DFT code divides it among the atoms, and another division would give other shares.", "zero_of_the_shifts": "The blank only adds HfO₂ to HfO₂, which should shift nothing, yet its vacuum step lies 0.26 ± 0.05 V from that of the stack with no layer, for an unknown cause. So the zero of these shifts is unsure by about that much, and those from the blank were mostly more negative than the measured ones.", "threshold_shift_of_all_cells_V": {"mean": -0.918, "standard_error": 0.085, "cells": 128, "mean_from_the_stack_with_no_layer": -0.653}, "r2SCAN": {"vacuum_step_hafnia_less_silica_eV": -1.45, "slab_gap_eV": 1.131, "highest_filled_state_shares": {"O": 0.95, "Si": 0.04, "Hf": 0.0, "Na": 0.01, "In": 0.0}, "lowest_empty_state_shares": {"O": 0.54, "Si": 0.06, "Hf": 0.04, "Na": 0.02, "In": 0.33}, "threshold_shift_V": 0.677, "largest_force_left_eV_per_angstrom": 0.462, "dopants": {"In": {"effective_coordination_number": 4.61, "oxygen_bond_angstrom": 2.152, "share_of_its_oxygens_on_Si": 0.65, "share_of_its_oxygens_on_Hf": 0.59}, "Na": {"effective_coordination_number": 3.9, "oxygen_bond_angstrom": 2.334, "share_of_its_oxygens_on_Si": 0.35, "share_of_its_oxygens_on_Hf": 0.71}}, "Si_O_Si_bridges": 42, "oxygens_on_one_Si": 12, "O_O_bonds": 0}, "structure_from_the_learned_potentials": {"cell_angstrom": [10.5, 10.5, 29.0], "elements": "O O O O O O Si O O O O Si O Si O O O O O O Si Si O O O Si O O Si Si O O Si O O O Si Si O O O Si O Si O Si O O O O O Si Si Si O O Si Si O Si O Si O Si O O O Si O O O Si O O O Hf O O O Hf Hf Hf O O O Hf Hf O O O O O O O O O O O Hf O O Hf O Hf O Hf O O Hf Hf O O Hf O O Hf Hf Hf O O O O O Hf Hf Hf O O O O O O Hf O O O Hf Hf O O Hf Hf O O O O Na O Na O In O Na In O In O Na In O", "tags": "1000110101101101010001000110101111010011010010111001100011011011001000101211222212112122121222211111122121122121211221122221211112122112111222121111111111111111", "positions_angstrom": [[8.922, 7.2, 14.389], [0.661, 9.747, 8.436], [6.392, 0.08, 6.171], [7.056, 6.276, 8.061], [8.632, 1.599, 12.063], [6.634, 4.264, 9.9], [3.548, 4.322, 8.682], [2.197, 2.33, 14.581], [1.014, 5.761, 5.813], [1.725, 9.182, 11.067], [5.13, 9.091, 12.758], [2.032, 4.522, 6.112], [3.92, 0.915, 12.093], [6.999, 9.451, 10.146], [0.21, 8.219, 6.318], [8.615, 2.036, 9.705], [8.786, 9.761, 7.16], [3.73, 5.328, 9.933], [6.623, 9.384, 8.585], [3.448, 2.837, 9.33], [7.683, 5.137, 8.992], [5.318, 0.144, 12.249], [4.848, 4.446, 7.713], [6.923, 8.059, 6.235], [3.56, 4.6, 5.46], [9.268, 5.896, 11.623], [5.243, 3.874, 12.055], [0.083, 6.417, 8.224], [1.49, 10.245, 9.776], [8.781, 2.547, 8.185], [6.59, 8.046, 10.903], [2.839, 4.368, 12.092], [1.553, 9.357, 12.765], [6.151, 1.149, 13.253], [0.452, 0.403, 6.057], [0.655, 3.12, 12.79], [10.4, 6.648, 6.614], [6.131, 1.59, 6.738], [0.355, 5.492, 11.793], [8.035, 9.503, 13.262], [1.228, 3.154, 5.663], [1.348, 4.598, 12.75], [7.602, 1.926, 7.297], [0.953, 1.858, 6.624], [9.113, 7.474, 11.832], [5.069, 4.354, 6.106], [8.743, 5.568, 10.177], [6.095, 0.13, 10.815], [0.725, 4.666, 16.317], [2.431, 1.623, 7.233], [10.278, 2.245, 7.678], [0.927, 1.766, 13.716], [9.243, 0.889, 10.691], [3.51, 1.493, 8.426], [5.62, 2.829, 5.786], [5.017, 1.381, 7.892], [5.742, 7.67, 12.254], [7.765, 6.061, 14.122], [8.871, 6.285, 6.128], [4.216, 5.035, 11.472], [0.36, 0.791, 10.453], [7.275, 6.494, 6.469], [4.601, 6.537, 11.947], [9.115, 8.347, 13.205], [2.263, 4.556, 7.724], [8.531, 4.134, 8.053], [8.553, 9.949, 10.364], [10.399, 9.663, 6.99], [6.222, 5.468, 5.714], [3.064, 0.186, 9.235], [0.089, 8.936, 13.286], [7.186, 9.444, 7.05], [5.996, 1.946, 17.56], [3.988, 10.421, 23.528], [3.878, 6.947, 19.781], [8.131, 0.865, 14.224], [9.224, 2.775, 21.526], [7.484, 7.981, 23.482], [7.49, 10.424, 23.53], [5.735, 4.022, 23.11], [5.76, 2.916, 19.385], [7.486, 1.364, 22.005], [2.496, 8.435, 13.734], [4.427, 3.495, 15.036], [3.985, 2.728, 23.477], [2.436, 2.987, 19.417], [3.99, 6.609, 22.004], [9.237, 0.245, 21.716], [7.398, 1.548, 19.857], [3.984, 5.172, 23.536], [0.466, 6.789, 19.84], [2.23, 2.768, 21.525], [0.49, 5.168, 23.54], [9.232, 8.022, 21.525], [5.739, 0.246, 21.713], [9.359, 4.482, 18.237], [8.328, 5.126, 12.804], [6.547, 6.974, 13.488], [0.398, 5.799, 17.924], [4.008, 1.691, 19.85], [9.126, 7.03, 17.824], [5.739, 9.274, 23.102], [5.733, 2.772, 21.522], [7.547, 5.66, 18.36], [7.485, 5.173, 23.54], [9.11, 2.779, 19.376], [1.734, 5.332, 14.123], [0.48, 2.726, 23.481], [9.234, 4.023, 23.115], [5.547, 8.531, 19.237], [5.738, 5.493, 21.72], [5.707, 9.677, 17.636], [7.487, 6.612, 22.01], [3.673, 9.384, 19.226], [7.768, 10.429, 15.917], [2.241, 9.271, 23.103], [0.491, 6.606, 22.008], [7.35, 0.439, 17.808], [1.679, 7.453, 17.358], [2.246, 8.018, 21.518], [7.479, 2.73, 23.483], [3.994, 7.979, 23.476], [9.238, 5.496, 21.728], [2.056, 8.304, 19.374], [3.987, 1.36, 22.003], [9.26, 8.261, 19.461], [7.639, 9.398, 19.209], [5.831, 4.49, 17.753], [0.547, 2.219, 19.77], [0.495, 7.977, 23.475], [1.544, 0.464, 12.984], [2.238, 5.49, 21.718], [9.238, 9.275, 23.108], [7.414, 4.111, 19.677], [0.405, 9.378, 19.314], [0.488, 10.418, 23.534], [4.134, 5.642, 18.283], [2.517, 3.841, 15.972], [4.194, 4.196, 19.668], [2.235, 0.242, 21.714], [0.486, 1.358, 22.007], [2.236, 4.022, 23.11], [2.075, 4.893, 18.642], [5.74, 8.021, 21.518], [3.466, 5.679, 16.312], [7.676, 2.682, 14.824], [1.412, 6.783, 9.797], [10.107, 1.374, 14.518], [6.63, 8.367, 15.929], [7.347, 5.382, 15.498], [2.205, 7.059, 15.275], [5.803, 6.961, 17.988], [9.595, 3.072, 16.103], [6.249, 3.497, 15.953], [2.752, 2.575, 17.45], [4.122, 2.482, 13.332], [8.974, 1.67, 17.78], [3.954, 0.594, 17.747], [7.182, 3.105, 11.508], [7.591, 6.837, 19.931]]}, "structure_after_r2SCAN": {"cell_angstrom": [10.5, 10.5, 29.0], "elements": "O O O O O O Si O O O O Si O Si O O O O O O Si Si O O O Si O O Si Si O O Si O O O Si Si O O O Si O Si O Si O O O O O Si Si Si O O Si Si O Si O Si O Si O O O Si O O O Si O O O Hf O O O Hf Hf Hf O O O Hf Hf O O O O O O O O O O O Hf O O Hf O Hf O Hf O O Hf Hf O O Hf O O Hf Hf Hf O O O O O Hf Hf Hf O O O O O O Hf O O O Hf Hf O O Hf Hf O O O O Na O Na O In O Na In O In O Na In O", "tags": "1000110101101101010001000110101111010011010010111001100011011011001000101211222212112122121222211111122121122121211221122221211112122112111222121111111111111111", "positions_angstrom": [[9.023, 7.478, 14.319], [0.661, 9.747, 8.436], [6.392, 0.08, 6.171], [7.056, 6.276, 8.061], [8.719, 1.761, 12.027], [6.754, 4.306, 10.033], [3.548, 4.322, 8.682], [2.087, 2.731, 14.317], [1.014, 5.761, 5.813], [1.736, 9.39, 11.093], [5.252, 9.097, 12.844], [2.032, 4.522, 6.112], [3.766, 0.812, 12.225], [6.957, 9.521, 10.148], [0.21, 8.219, 6.318], [8.58, 2.079, 9.676], [8.786, 9.761, 7.16], [3.765, 5.408, 9.854], [6.623, 9.384, 8.585], [3.448, 2.837, 9.33], [7.683, 5.137, 8.992], [5.237, 0.14, 12.28], [4.848, 4.446, 7.713], [6.923, 8.059, 6.235], [3.56, 4.6, 5.46], [9.376, 6.244, 11.409], [5.178, 3.962, 11.988], [0.083, 6.417, 8.224], [1.463, 10.334, 9.744], [8.781, 2.547, 8.185], [6.626, 8.083, 10.895], [2.778, 4.422, 11.897], [1.681, 9.758, 12.73], [6.046, 1.117, 13.288], [0.452, 0.403, 6.057], [0.448, 3.511, 12.616], [10.4, 6.648, 6.614], [6.131, 1.59, 6.738], [0.448, 5.787, 11.392], [8.417, 9.851, 13.256], [1.228, 3.154, 5.663], [1.309, 4.886, 12.441], [7.602, 1.926, 7.297], [0.953, 1.858, 6.624], [9.297, 7.805, 11.757], [5.069, 4.354, 6.106], [8.662, 5.879, 10.076], [5.936, 0.098, 10.813], [0.631, 5.484, 15.899], [2.431, 1.623, 7.233], [10.278, 2.245, 7.678], [0.735, 2.185, 13.578], [9.217, 0.994, 10.668], [3.51, 1.493, 8.426], [5.62, 2.829, 5.786], [5.017, 1.381, 7.892], [5.76, 7.697, 12.214], [7.94, 6.321, 14.016], [8.871, 6.285, 6.128], [4.194, 5.118, 11.408], [0.325, 0.884, 10.344], [7.275, 6.494, 6.469], [4.578, 6.618, 11.905], [9.364, 8.595, 13.176], [2.263, 4.556, 7.724], [8.531, 4.134, 8.053], [8.478, 10.067, 10.388], [10.399, 9.663, 6.99], [6.222, 5.468, 5.714], [3.064, 0.186, 9.235], [0.429, 8.891, 13.427], [7.186, 9.444, 7.05], [5.713, 2.654, 17.139], [3.752, 11.274, 23.079], [3.691, 7.754, 19.336], [8.102, 1.205, 14.032], [8.988, 3.628, 21.078], [7.248, 8.834, 23.034], [7.254, 11.277, 23.082], [5.499, 4.875, 22.662], [5.518, 3.718, 18.941], [7.251, 2.217, 21.556], [2.785, 9.122, 13.729], [4.299, 3.918, 14.707], [3.75, 3.581, 23.029], [2.187, 3.796, 18.998], [3.754, 7.462, 21.556], [9.001, 1.098, 21.268], [7.172, 2.343, 19.419], [3.748, 6.025, 23.087], [0.235, 7.621, 19.41], [1.994, 3.621, 21.076], [0.254, 6.021, 23.091], [8.996, 8.875, 21.076], [5.503, 1.098, 21.264], [9.231, 5.294, 17.909], [8.561, 5.456, 12.692], [6.598, 7.006, 13.423], [0.223, 6.599, 17.516], [3.783, 2.515, 19.412], [8.934, 7.804, 17.378], [5.504, 10.127, 22.654], [5.497, 3.625, 21.073], [7.354, 6.414, 17.894], [7.249, 6.026, 23.091], [8.883, 3.582, 18.918], [1.732, 5.772, 13.704], [0.244, 3.579, 23.032], [8.998, 4.876, 22.666], [5.319, 9.265, 18.829], [5.503, 6.346, 21.272], [5.451, 10.479, 17.27], [7.251, 7.465, 21.561], [3.458, 10.185, 18.839], [7.648, 10.943, 15.749], [2.005, 10.124, 22.654], [0.255, 7.459, 21.559], [7.096, 1.174, 17.513], [1.616, 8.164, 16.993], [2.01, 8.87, 21.069], [7.244, 3.583, 23.034], [3.758, 8.832, 23.027], [9.002, 6.349, 21.279], [1.846, 9.121, 18.93], [3.751, 2.212, 21.554], [9.05, 9.034, 19.003], [7.397, 10.169, 18.867], [5.618, 5.235, 17.297], [0.3, 2.977, 19.323], [0.26, 8.83, 23.026], [1.184, 0.802, 12.87], [2.003, 6.343, 21.269], [9.002, 10.128, 22.659], [7.197, 4.897, 19.22], [0.171, 10.169, 18.791], [0.252, 11.27, 23.085], [3.927, 6.415, 17.84], [2.388, 4.48, 15.506], [3.984, 5.005, 19.232], [1.999, 1.095, 21.265], [0.25, 2.211, 21.559], [2.0, 4.875, 22.662], [1.844, 5.683, 18.3], [5.504, 8.874, 21.069], [3.347, 6.266, 15.869], [7.375, 3.205, 13.992], [1.634, 6.884, 9.526], [9.97, 1.952, 14.528], [6.075, 9.194, 15.452], [7.631, 5.589, 15.41], [1.995, 7.606, 14.91], [5.581, 7.737, 17.496], [9.396, 3.944, 15.617], [6.144, 4.03, 15.579], [2.464, 3.317, 17.06], [4.019, 2.59, 13.191], [8.537, 2.647, 17.226], [3.683, 1.37, 17.34], [7.312, 3.544, 11.86], [7.34, 7.626, 19.46]]}, "run_times": ["melt and quench of 2 cells with the learned potential PET-MAD, 64 runs (160 atoms): 1,886 to 6,805 s each on 4 vCPUs (AMD EPYC, Intel Xeon).", "r²SCAN relaxation, 128 runs (160 atoms): 115 to 591 s each on 16 vCPUs (AMD EPYC, Intel Xeon).", "HSE06 single point, 4 runs (160 atoms): 429 to 851 s each on 16 vCPUs (AMD EPYC, Intel Xeon)."]}